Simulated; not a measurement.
{"material": "amorphous Si₀.₇Nb₀.₃O₂.₁₅ on monolayer MoS₂", "family": "amorphous insulators on monolayer channels", "design": {"channel": "MoS2", "host": "Si", "guest": "Nb", "share": 0.3, "nitrogen": 0}, "what": "one periodic stack of amorphous Si₀.₇Nb₀.₃O₂.₁₅ and monolayer MoS₂, with two interfaces", "formula": "Mo12Nb12H8O90S24Si28", "method": "A stack is periodic, with one perfect trigonal prismatic sheet of 12 formula units between the two faces of a film of the insulator. The film was melted and quenched alone by the learned potential PET-MAD, with every mass set to 25 u, and four hydrogens on each face, which extra anions balance (two H₂O in an oxide). Restraints kept it within 21 Å, the anions apart, and each hydrogen on an anion near its face. That potential, with D3's dispersion, laid the sheet on the film and set the stack's height. Then r²SCAN+rVV10 relaxed its atoms for up to about eight steps at Γ, and r²SCAN at one other k-point lined up the sheet and the film's middle by the potentials at their atoms. The insulator's edges are medians over 6 cells of the glass alone, which PET-MAD quenched and r²SCAN relaxed. They are from PBE0 with 1/ε∞ of exact exchange, in one snapshot of PET-MAD's zero-point and 300 K vibrations. The sheet is cut from the 2H crystal, as r²SCAN+rVV10 relaxes that. Its edges are the free sheet's in HSE06, each moved as spin–orbit coupling moves r²SCAN's. The code is our DFT code, but for the crystal, the spin–orbit shifts and the glass's ε∞, which are VASP's.", "check_against_measurements": {"summary": "This method failed its check, against 20 barriers for holes by photoemission on MoS₂ and WS₂ of one or more layers. A change of insulator was 1.31 eV off (root mean square), where 0.5 was allowed and predicting no change gives 1.28. The values were 1.0 eV off, and the worst, one each of TiO₂ and ZnO, 2.5 eV. Three changes of channel on silica were 0.95 eV off, against 0.57. Six conduction edges by internal photoemission were from 0.4 eV too low to 1.4 eV too high. These figures are from before hydrogen was tethered to the anions in the melt. The channel's gap, which the barrier for electrons subtracts, is unchecked, as are the density, the permittivity and the bonds.", "properties": {}}, "caveats": ["The barriers rest on the dipoles of the film's faces, which the potential and the assumed amount of hydrogen set, and the standard errors leave that out. The potential feels no long-range field, and nothing keeps a film unpolarised. So a stack's barriers are for the film's middle, between faces whose own can differ by 2 eV. An insulator that is grown on a sheet may meet it quite differently, and its screening of the sheet's gap isn't included.", "A stack has a gap if r²SCAN gives it over 0.3 eV at its one k-point. The others are averaged in, and the mean is unsound if they are the majority.", "By our own rule, a cell is partly crystallised if its cations' strongest Bragg peak is over half a perfect crystal's. Glassy ones have 0.15 to 0.4 of it, and some lie between.", "The hybrid's gaps of these glasses can miss those of real films by about 2 eV either way. Silica's is 9.9 eV against a measured 8.9 (Afanas'ev and Stesmans, 2000).", "The quick quench leaves defects in some films, such as molecules of water, or silicon with under four anions."], "against_photoemission": "This very pair wasn't compared. In the check's SiO₂ on monolayer MoS₂, the insulator's conduction edge over the channel's valence edge is 1.41 eV above one group's measured value. In the check's SiO₂ on multilayer MoS₂, the insulator's conduction edge over the channel's valence edge is 0.97 eV above one group's measured value. This design may miss by another amount.", "this_stack": {"electron_barrier_ev": 0.803, "hole_barrier_ev": 4.663, "r2scan_gap_at_one_k_point_ev": 0.963}, "mean_of_all_stacks": {"electron_barrier_ev": 1.332, "hole_barrier_ev": 4.138, "percent_with_a_gap": 87.5}, "partly_crystallised": false, "strongest_bragg_peak_of_the_cations": 0.247, "closest_pair_across_without_hydrogen": {"atoms": "S–O", "angstrom": 2.94}, "hydrogens_on_no_anion": 0, "oxygens_with_two_or_more_hydrogens": 1, "silicons_with_under_four_anions": 0, "quench_ps": 13.8, "structure_from_learned_potential": {"lattice_angstrom": [[11.0, 0.0, 0.0], [-5.5, 9.526, 0.0], [0.0, 0.0, 26.913]], "sites_fractional": [["Mo", 0.156, 0.6621, 0.0605], ["S", 0.8213, 0.3274, 0.0032], ["S", 0.8242, 0.3297, 0.1188], ["Mo", 0.3231, 0.9957, 0.0617], ["S", 0.9892, 0.6618, 0.003], ["S", 0.9896, 0.6625, 0.1183], ["Mo", 0.1565, 0.1622, 0.061], ["S", 0.8218, 0.8283, 0.0032], ["S", 0.8227, 0.8283, 0.1189], ["Mo", 0.3231, 0.495, 0.0607], ["S", 0.9893, 0.1605, 0.003], ["S", 0.9898, 0.1626, 0.1184], ["Mo", 0.4886, 0.8274, 0.0618], ["S", 0.1563, 0.4954, 0.0026], ["S", 0.1541, 0.4944, 0.1174], ["Mo", 0.49, 0.3295, 0.0617], ["S", 0.1575, 0.9964, 0.0034], ["S", 0.1555, 0.9959, 0.1189], ["Mo", 0.656, 0.6621, 0.061], ["S", 0.3235, 0.328, 0.0033], ["S", 0.3221, 0.329, 0.119], ["Mo", 0.8223, 0.9941, 0.0612], ["S", 0.4898, 0.6627, 0.0033], ["S", 0.4894, 0.6611, 0.1189], ["Mo", 0.6566, 0.1615, 0.062], ["S", 0.3238, 0.8298, 0.0036], ["S", 0.3215, 0.8278, 0.1191], ["Mo", 0.8224, 0.4951, 0.0609], ["S", 0.4916, 0.163, 0.0053], ["S", 0.4898, 0.1627, 0.1199], ["Mo", 0.9892, 0.8291, 0.0607], ["S", 0.6558, 0.4954, 0.0032], ["S", 0.6571, 0.497, 0.1187], ["Mo", 0.9886, 0.3275, 0.0602], ["S", 0.6538, 0.9931, 0.0046], ["S", 0.6562, 0.9944, 0.1195], ["O", 0.6068, 0.716, 0.7884], ["Nb", 0.937, 0.8679, 0.4815], ["O", 0.4731, 0.9099, 0.8829], ["O", 0.1195, 0.5794, 0.3765], ["Si", 0.7498, 0.5094, 0.7283], ["O", 0.8093, 0.7535, 0.5315], ["Si", 0.5892, 0.676, 0.8474], ["Si", 0.7969, 0.0338, 0.6154], ["O", 0.49, 0.7459, 0.2777], ["O", 0.576, 0.1581, 0.7274], ["Si", 0.1747, 0.6368, 0.5185], ["Si", 0.9306, 0.9979, 0.7828], ["Si", 0.2054, 0.2944, 0.5506], ["Si", 0.4853, 0.2227, 0.5013], ["O", 0.552, 0.693, 0.5469], ["O", 0.3042, 0.6125, 0.5251], ["O", 0.6511, 0.597, 0.6096], ["Si", 0.0996, 0.1263, 0.6409], ["Si", 0.6919, 0.7542, 0.7362], ["O", 0.6415, 0.2434, 0.4981], ["Si", 0.376, 0.5788, 0.2679], ["Si", 0.479, 0.2381, 0.8665], ["O", 0.1818, 0.371, 0.396], ["O", 0.6983, 0.0809, 0.3215], ["O", 0.8171, 0.916, 0.738], ["Nb", 0.9815, 0.5826, 0.4202], ["O", 0.0569, 0.3973, 0.7511], ["O", 0.2456, 0.2826, 0.4943], ["O", 0.7325, 0.6366, 0.2983], ["O", 0.4506, 0.1826, 0.8093], ["O", 0.0536, 0.1469, 0.7611], ["O", 0.6475, 0.8117, 0.882], ["Si", 0.6026, 0.491, 0.2768], ["Nb", 0.9692, 0.5286, 0.6239], ["Nb", 0.8522, 0.7781, 0.3475], ["O", 0.5131, 0.3484, 0.5421], ["O", 0.2742, 0.1838, 0.362], ["O", 0.4272, 0.2321, 0.4479], ["O", 0.3902, 0.663, 0.6227], ["O", 0.2044, 0.2453, 0.6794], ["O", 0.0793, 0.5486, 0.4732], ["Si", 0.5818, 0.0668, 0.3637], ["O", 0.7917, 0.0998, 0.5621], ["O", 0.6764, 0.5973, 0.8579], ["O", 0.5816, 0.7206, 0.6918], ["Nb", 0.0187, 0.7857, 0.852], ["O", 0.6268, 0.0833, 0.8117], ["O", 0.505, 0.898, 0.3708], ["O", 0.3904, 0.7847, 0.7047], ["O", 0.8812, 0.8546, 0.4145], ["O", 0.8691, 0.2372, 0.4768], ["O", 0.3669, 0.9398, 0.7717], ["O", 0.9993, 0.3499, 0.3261], ["O", 0.6783, 0.443, 0.781], ["O", 0.7656, 0.1199, 0.911], ["O", 0.3197, 0.5136, 0.7084], ["Nb", 0.6139, 0.8461, 0.3289], ["Si", 0.1481, 0.4575, 0.3551], ["Nb", 0.621, 0.4137, 0.6002], ["Si", 0.9123, 0.1644, 0.5193], ["O", 0.5252, 0.3664, 0.3194], ["O", 0.9701, 0.8271, 0.9071], ["O", 0.2745, 0.5617, 0.222], ["O", 0.046, 0.9208, 0.3281], ["O", 0.0806, 0.5721, 0.5695], ["O", 0.5506, 0.2107, 0.6189], ["O", 0.6712, 0.4152, 0.6786], ["O", 0.9933, 0.8985, 0.8018], ["Nb", 0.909, 0.1471, 0.3288], ["O", 0.8544, 0.3352, 0.6486], ["Si", 0.4086, 0.2048, 0.3248], ["Si", 0.1144, 0.8614, 0.6455], ["Si", 0.2382, 0.938, 0.5371], ["O", 0.6481, 0.7347, 0.3678], ["O", 0.3035, 0.3662, 0.7935], ["O", 0.8974, 0.583, 0.8414], ["Si", 0.282, 0.8177, 0.7326], ["Nb", 0.6867, 0.0013, 0.8634], ["Si", 0.0556, 0.5353, 0.7317], ["O", 0.392, 0.3181, 0.8773], ["O", 0.0545, 0.2874, 0.5456], ["O", 0.2778, 0.5209, 0.3162], ["O", 0.06, 0.9693, 0.6561], ["O", 0.4572, 0.4912, 0.4266], ["O", 0.0708, 0.1567, 0.2954], ["Nb", 0.6665, 0.2052, 0.6663], ["O", 0.8088, 0.9298, 0.3087], ["O", 0.1774, 0.1645, 0.5869], ["O", 0.4233, 0.1114, 0.9051], ["O", 0.3875, 0.0752, 0.5289], ["O", 0.2046, 0.865, 0.6925], ["O", 0.8166, 0.4113, 0.4275], ["O", 0.1996, 0.8207, 0.8605], ["O", 0.2928, 0.1167, 0.281], ["O", 0.8535, 0.0299, 0.8272], ["O", 0.3296, 0.4331, 0.5776], ["Nb", 0.1875, 0.3325, 0.7389], ["O", 0.4779, 0.1157, 0.343], ["O", 0.2073, 0.9059, 0.5956], ["O", 0.6841, 0.0467, 0.6509], ["O", 0.6542, 0.4307, 0.2323], ["O", 0.9771, 0.7176, 0.4614], ["O", 0.175, 0.3655, 0.8791], ["Si", 0.3952, 0.6006, 0.5692], ["Si", 0.7281, 0.4919, 0.8386], ["O", 0.7674, 0.6627, 0.7249], ["O", 0.9015, 0.5178, 0.729], ["Si", 0.4169, 0.6644, 0.6821], ["O", 0.9243, 0.1171, 0.3895], ["O", 0.6476, 0.3507, 0.8716], ["Si", 0.1547, 0.0825, 0.3152], ["O", 0.9107, 0.4462, 0.2411], ["O", 0.4241, 0.5699, 0.8592], ["O", 0.1044, 0.5571, 0.6729], ["Nb", 0.3166, 0.3268, 0.428], ["O", 0.7595, 0.8734, 0.6079], ["O", 0.7945, 0.4654, 0.5797], ["O", 0.9257, 0.0342, 0.4969], ["O", 0.12, 0.9591, 0.5086], ["O", 0.4725, 0.5094, 0.2569], ["O", 0.9517, 0.1247, 0.6391], ["O", 0.9104, 0.654, 0.3675], ["O", 0.1624, 0.6771, 0.7611], ["O", 0.6613, 0.1456, 0.4126], ["Si", 0.6972, 0.7343, 0.5745], ["Si", 0.7469, 0.2589, 0.4547], ["Si", 0.322, 0.4026, 0.8533], ["O", 0.2358, 0.8025, 0.5133], ["Si", 0.5056, 0.09, 0.7815], ["O", 0.9791, 0.7025, 0.6374], ["H", 0.9928, 0.4926, 0.2204], ["H", 0.9444, 0.4305, 0.2724], ["H", 0.7481, 0.4415, 0.234], ["H", 0.3157, 0.5777, 0.1893], ["H", 0.3005, 0.854, 0.8653], ["H", 0.0967, 0.2714, 0.879], ["H", 0.4461, 0.0353, 0.9004], ["H", 0.4497, 0.8354, 0.9064]]}, "structure_after_r2scan": {"lattice_angstrom": [[11.0, 0.0, 0.0], [-5.5, 9.526, 0.0], [0.0, 0.0, 26.913]], "sites_fractional": [["Mo", 0.1049, 0.6967, 0.0647], ["S", 0.7708, 0.3622, 0.0069], ["S", 0.7718, 0.3628, 0.1229], ["Mo", 0.2719, 0.0307, 0.0652], ["S", 0.9377, 0.6954, 0.0071], ["S", 0.9385, 0.6964, 0.123], ["Mo", 0.1051, 0.1964, 0.0651], ["S", 0.7726, 0.8635, 0.0062], ["S", 0.7719, 0.8631, 0.1226], ["Mo", 0.2711, 0.5294, 0.0646], ["S", 0.9393, 0.1963, 0.0069], ["S", 0.9377, 0.196, 0.1228], ["Mo", 0.4377, 0.8636, 0.0648], ["S", 0.1046, 0.5297, 0.0066], ["S", 0.1041, 0.5298, 0.1225], ["Mo", 0.4387, 0.3643, 0.0657], ["S", 0.1057, 0.0302, 0.0068], ["S", 0.1046, 0.0294, 0.123], ["Mo", 0.6061, 0.6968, 0.0644], ["S", 0.272, 0.363, 0.007], ["S", 0.2711, 0.363, 0.1231], ["Mo", 0.7715, 0.0294, 0.0645], ["S", 0.4383, 0.6966, 0.0066], ["S", 0.4394, 0.6972, 0.122], ["Mo", 0.6043, 0.1966, 0.0653], ["S", 0.2715, 0.8642, 0.0066], ["S", 0.2712, 0.8633, 0.1228], ["Mo", 0.7714, 0.5294, 0.0651], ["S", 0.438, 0.199, 0.008], ["S", 0.4382, 0.197, 0.1237], ["Mo", 0.9385, 0.8631, 0.0647], ["S", 0.605, 0.529, 0.0067], ["S", 0.606, 0.5315, 0.1231], ["Mo", 0.938, 0.3626, 0.0646], ["S", 0.6037, 0.0299, 0.0073], ["S", 0.6049, 0.0294, 0.1229], ["O", 0.6076, 0.703, 0.7857], ["Nb", 0.9491, 0.8563, 0.4805], ["O", 0.4723, 0.8881, 0.8816], ["O", 0.1365, 0.5785, 0.3756], ["Si", 0.7617, 0.4978, 0.7265], ["O", 0.8217, 0.7441, 0.5311], ["Si", 0.5936, 0.6592, 0.8446], ["Si", 0.81, 0.0228, 0.6156], ["O", 0.5139, 0.7458, 0.2727], ["O", 0.589, 0.1499, 0.7271], ["Si", 0.1836, 0.6248, 0.5171], ["Si", 0.9351, 0.9864, 0.7818], ["Si", 0.2182, 0.2854, 0.5507], ["Si", 0.5028, 0.2182, 0.5], ["O", 0.563, 0.6847, 0.5476], ["O", 0.3135, 0.6014, 0.5252], ["O", 0.6653, 0.587, 0.6088], ["Si", 0.1134, 0.1167, 0.6411], ["Si", 0.6992, 0.7413, 0.7351], ["O", 0.6624, 0.2478, 0.4966], ["Si", 0.3961, 0.5775, 0.2664], ["Si", 0.495, 0.2271, 0.868], ["O", 0.2064, 0.3762, 0.3959], ["O", 0.7221, 0.0815, 0.3234], ["O", 0.8233, 0.9032, 0.7365], ["Nb", 0.9919, 0.5712, 0.4181], ["O", 0.0694, 0.3913, 0.7507], ["O", 0.2582, 0.2743, 0.4942], ["O", 0.7523, 0.6362, 0.2974], ["O", 0.4634, 0.1739, 0.8102], ["O", 0.0554, 0.1371, 0.7595], ["O", 0.6502, 0.7915, 0.8804], ["Si", 0.6207, 0.4888, 0.2771], ["Nb", 0.9803, 0.5182, 0.6238], ["Nb", 0.8713, 0.7787, 0.3459], ["O", 0.5213, 0.335, 0.5428], ["O", 0.2935, 0.1827, 0.363], ["O", 0.4473, 0.2337, 0.4468], ["O", 0.3981, 0.6535, 0.623], ["O", 0.2174, 0.2353, 0.6797], ["O", 0.089, 0.5371, 0.4714], ["Si", 0.6001, 0.0611, 0.3639], ["O", 0.8047, 0.0902, 0.5626], ["O", 0.6879, 0.5864, 0.8513], ["O", 0.5926, 0.7046, 0.6891], ["Nb", 0.0294, 0.7797, 0.8502], ["O", 0.6307, 0.0652, 0.8112], ["O", 0.5163, 0.8911, 0.3646], ["O", 0.4077, 0.7731, 0.7076], ["O", 0.8968, 0.8501, 0.4135], ["O", 0.8835, 0.2268, 0.477], ["O", 0.3727, 0.9359, 0.7683], ["O", 0.0282, 0.3518, 0.3241], ["O", 0.6986, 0.4249, 0.7791], ["O", 0.7603, 0.0923, 0.9127], ["O", 0.3302, 0.5014, 0.7084], ["Nb", 0.6343, 0.8464, 0.3246], ["Si", 0.173, 0.4612, 0.3543], ["Nb", 0.6312, 0.402, 0.601], ["Si", 0.9252, 0.1532, 0.5197], ["O", 0.543, 0.3712, 0.3221], ["O", 0.9791, 0.8228, 0.9042], ["O", 0.2842, 0.5495, 0.2234], ["O", 0.0671, 0.9201, 0.3285], ["O", 0.0884, 0.5629, 0.568], ["O", 0.5655, 0.1977, 0.6177], ["O", 0.6783, 0.4031, 0.6775], ["O", 0.003, 0.8907, 0.7993], ["Nb", 0.9347, 0.1486, 0.3263], ["O", 0.8648, 0.3233, 0.6481], ["Si", 0.4311, 0.2076, 0.3267], ["Si", 0.1303, 0.8534, 0.6418], ["Si", 0.2526, 0.93, 0.5321], ["O", 0.665, 0.7349, 0.3649], ["O", 0.3141, 0.3448, 0.7925], ["O", 0.9128, 0.5756, 0.8393], ["Si", 0.2957, 0.8101, 0.7302], ["Nb", 0.6883, 0.981, 0.8635], ["Si", 0.0691, 0.5272, 0.729], ["O", 0.4006, 0.3001, 0.8787], ["O", 0.0671, 0.2779, 0.5458], ["O", 0.3075, 0.5292, 0.3175], ["O", 0.077, 0.9603, 0.656], ["O", 0.4764, 0.4944, 0.433], ["O", 0.0955, 0.1551, 0.2939], ["Nb", 0.6783, 0.1911, 0.666], ["O", 0.8309, 0.9302, 0.3064], ["O", 0.1903, 0.1552, 0.5868], ["O", 0.4521, 0.1037, 0.907], ["O", 0.4051, 0.0636, 0.5235], ["O", 0.2305, 0.8553, 0.6849], ["O", 0.8326, 0.3919, 0.4211], ["O", 0.2121, 0.8209, 0.8573], ["O", 0.3185, 0.116, 0.2826], ["O", 0.8571, 0.0157, 0.8263], ["O", 0.3418, 0.4245, 0.5778], ["Nb", 0.1967, 0.3199, 0.7395], ["O", 0.5081, 0.1261, 0.3453], ["O", 0.2159, 0.9017, 0.5903], ["O", 0.6955, 0.0324, 0.6513], ["O", 0.6705, 0.422, 0.2345], ["O", 0.9782, 0.6995, 0.4613], ["O", 0.1802, 0.3441, 0.8756], ["Si", 0.4057, 0.5921, 0.5695], ["Si", 0.7439, 0.4814, 0.8366], ["O", 0.7756, 0.6493, 0.7259], ["O", 0.9158, 0.5116, 0.7209], ["Si", 0.4277, 0.6518, 0.6823], ["O", 0.955, 0.1183, 0.3866], ["O", 0.6628, 0.3442, 0.8711], ["Si", 0.1782, 0.0815, 0.3153], ["O", 0.915, 0.4152, 0.2391], ["O", 0.4302, 0.5491, 0.8568], ["O", 0.1202, 0.5456, 0.6702], ["Nb", 0.3371, 0.3296, 0.4294], ["O", 0.7736, 0.8631, 0.6077], ["O", 0.8031, 0.4524, 0.5795], ["O", 0.9385, 0.023, 0.4977], ["O", 0.1378, 0.9529, 0.5018], ["O", 0.4914, 0.5063, 0.2565], ["O", 0.9648, 0.1137, 0.6394], ["O", 0.9278, 0.6531, 0.3674], ["O", 0.1698, 0.672, 0.7576], ["O", 0.6681, 0.1193, 0.4168], ["Si", 0.7094, 0.7242, 0.5741], ["Si", 0.762, 0.2471, 0.4536], ["Si", 0.33, 0.3814, 0.8529], ["O", 0.2457, 0.7904, 0.5102], ["Si", 0.5149, 0.0804, 0.7811], ["O", 0.9939, 0.6946, 0.6352], ["H", 0.9779, 0.449, 0.211], ["H", 0.9715, 0.419, 0.2673], ["H", 0.7587, 0.4205, 0.2376], ["H", 0.3213, 0.5868, 0.1907], ["H", 0.3104, 0.847, 0.8669], ["H", 0.106, 0.2499, 0.8819], ["H", 0.4621, 0.0204, 0.8992], ["H", 0.4496, 0.8162, 0.9066]]}, "definitions": "The barrier for holes is the channel's valence edge less the insulator's, and that for electrons is the insulator's conduction edge less the channel's. By our own rule, the glass's valence edge passes over one filled level for every 20 anions, which in oxides usually puts it 0.2 to 0.7 eV under the highest, and with nitrogen can put it further. Its conduction edge passes over up to as many empty levels that are spread over fewer than ten atoms.", "run_times": ["r²SCAN and HSE06 on the channel in our DFT code, 2 runs (3 to 12 atoms): 8 to 30 s each on 16 vCPUs (AMD EPYC, Intel Xeon).", "melt, quench and vibrations of the glass with PET-MAD, 6 runs (107 atoms): 1,964 to 2,079 s each on 4 vCPUs (AMD EPYC).", "r²SCAN relaxation of the glass in our DFT code, 6 runs (107 atoms): 195 to 845 s each on 16 vCPUs (AMD EPYC).", "levels of the glass in our DFT code, once with HSE06 and twice with dielectric-dependent PBE0, 6 runs (107 atoms): 280 to 565 s each on 16 vCPUs (AMD EPYC, Intel Xeon).", "melt and quench of the film with PET-MAD, 16 runs (138 atoms): 1,981 to 4,602 s each on 4 vCPUs (AMD EPYC).", "relaxation of the sheet on the film with PET-MAD and D3, 16 runs (174 atoms): 492 to 724 s each on 4 vCPUs (AMD EPYC).", "r²SCAN+rVV10 relaxation of the stack in our DFT code, 16 runs (174 atoms): 58 to 160 s each on 16 vCPUs (AMD EPYC)."]}